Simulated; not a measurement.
{"formula": "Co3Rh5", "space_group": "Cmmm", "property": "orbital make-up of the electronic states", "method": {"name": "r²SCAN, with Löwdin's projections of the states", "program": "our DFT code", "known_error": "In our tests on 61 crystals, our DFT code and VASP agreed within 0.05 eV on a centre and 1 point on a share nine times in ten, but another choice of orbitals often changes a share by 10 to 60% of itself, and typically moves a centre by 0.1 eV, or by 0.3 for an early metal's d and 0.7 for a metal's p."}, "notes": ["Our DFT code projects the states on free atoms' orbitals, made orthogonal by Löwdin's method, and our own script averages over energy, so counts and shares are approximate.", "A shell's centre is the mean energy of the middle 80% of its filled states, over all its element's atoms, and its marks are the means around their 10% and 90% points. Its count includes its share of the bonds, so a formally empty shell has one too.", "Energies are from the Fermi level, and states are counted down to −12 eV. A shell may have gaps between its marks, so its centre is a mean and needn't be a level. Weight in a distant band can pull a mark far out, and the centre too.", "Densities of states are of both spins, and are converged to about 5%, except beside narrow peaks and in dips. Those at the Fermi level are averaged over about 0.1 eV, so beside a steep edge they take in its tail.", "The rest of the states lies in shells that aren't named, such as most elements' outer s, or in no orbital, as between the atoms. Most metals' empty p shells aren't projected on, so their neighbours' counts and shares take in part of that weight.", "The remaining notes are on the crystal's structure and ground state.", "r²SCAN puts the magnetic metals Cr, Fe and Co too low in energy beside many of their compounds, so one that has been made can seem unstable, most of all where that element is among its competing phases.", "r²SCAN can give a metal moments that are too large, or that the real one lacks, and can choose the wrong order."], "caution": "The crystal's structure or ground state is in some doubt; see the notes after the results.", "values": {"filled_shells": {"Co 3d": {"electrons_per_atom": 7.6, "centre_eV": -3.02, "lower_mark_eV": -5.1, "upper_mark_eV": -0.8}, "Rh 4d": {"electrons_per_atom": 8.3, "centre_eV": -2.99, "lower_mark_eV": -5.4, "upper_mark_eV": -0.7}}, "states_at_the_fermi_level_per_eV_per_atom": 0.97, "mean_states_per_eV_per_atom_in_ranges_from_the_fermi_level": {"−1.5 to 0 eV": 1.32, "−0.3 to 0 eV": 0.98, "0 to 0.3 eV": 1.04, "0 to 1.5 eV": 1.11}, "shares_at_the_fermi_level_percent": {"Rh 4d": 57, "Co 3d": 35, "the rest": 8}, "states_at_the_fermi_level_per_eV_per_atom_of_its_element": {"Co 3d": 0.91, "Rh 4d": 0.89}}, "structure": {"cell": {"a": 7.371, "b": 7.553, "c": 3.736}, "sites": [["Co", "2a", 0, 0, 0], ["Co", "4j", 0, 0.2485, 0.5], ["Rh", "2b", 0.5, 0, 0], ["Rh", "4e", 0.25, 0.25, 0], ["Rh", "4h", 0.2424, 0, 0.5]], "relaxed_in": "r²SCAN", "starting_structure": "a calculated one from the Alexandria database"}, "ground_state": {"method": "r²SCAN", "program": "our DFT code", "energy_above_hull_meV_per_atom": 57, "magnetic_order": "ferromagnetic"}, "notes_on_the_results": {"notes": ["Within 1.5 eV of the Fermi level the density of states, per eV and atom and averaged over about 0.1 eV, is highest (1.65) at −0.85 eV. Within 1.5 eV of the Fermi level it is lowest (0.56) at the upper end of that range.", "The remaining notes are on the crystal's structure and ground state.", "The ground state leaves out spin–orbit coupling, which is strong on Rh, and can change or remove the moments, and with them the order and any gap."]}, "run_times": {"this_property": ["Our DFT code, r²SCAN single point with density of states (8 atoms, 490 k-points, 3,042-point k-mesh for the density of states, spin-polarised): 35 s on 16 vCPUs (AMD EPYC)."]}}